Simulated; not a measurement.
{"formula": "NiSb3(PO4)6", "space_group": "R3", "property": "electric field gradients and quadrupole couplings", "method": {"name": "r²SCAN+U (U = 2.4 eV on Ni)", "program": "our DFT code", "known_error": "In our tests on 74 crystals, none a known magnet or with a U, 83 quadrupole couplings lay typically 10% from the measured ones, but small ones can be far off, and in four salts with nearly degenerate d orbitals Fe's Mössbauer splittings were mostly 1.6 to 3 times too large."}, "notes": ["The gradients are for atoms at rest. Vzz is the tensor's principal value of largest size. A coupling is the size of eQVzz/h, for the isotope's tabulated quadrupole moment Q (Stone, IAEA, INDC(NDS)-0833, 2021). A site's number counts its element's sites in the structure's order.", "Spin–orbit coupling is left out, which can move the gradients at and beside Sb. In our tests it moved some heavy elements' by next to nothing, and Bi's in Bi₂Se₃ by over half.", "The gradient at Ni is less sure than the known error says. In our repeats of gradients over 0.3 × 10²¹ V/m² that passed our other checks, our DFT code's and VASP's sizes differed by over a quarter at 17 of 48 sites of Ni and 12 of 44 of Ir, against 4% of all others.", "The gradients are those of the magnetic state, whose order, uneven filling of the orbitals or slight distortion can give a site a gradient or an asymmetry that the structure's symmetry forbids. Where it makes a site's atoms differ, the largest is given. An NQR line leaves out the hyperfine field of that order, which would split it.", "The remaining notes are on the crystal's structure and ground state.", "In our tests on oxides, the gap in r²SCAN with a U missed measured ones by 0.5 eV on average, and was about as often too wide as too narrow.", "r²SCAN+U can choose the wrong magnetic order, or give one to a crystal that really has none."], "caution": "The crystal's structure or ground state is in some doubt; see the notes after the results.", "structure": {"cell": {"a": 8.273, "c": 22.217}, "sites": [["Ni", "3a", 0, 0, -0.0009], ["Sb", "3a", 0, 0, 0.2092], ["Sb", "3a", 0, 0, 0.4945], ["Sb", "3a", 0, 0, 0.7034], ["P", "9b", 0.0025, 0.7127, 0.6033], ["P", "9b", 0.004, 0.2848, 0.0994], ["O", "9b", 0.0001, 0.8028, 0.5426], ["O", "9b", 0.0334, 0.2027, 0.4418], ["O", "9b", 0.0835, 0.2213, 0.7537], ["O", "9b", 0.0855, 0.2201, 0.0515], ["O", "9b", 0.1429, 0.4612, 0.8279], ["O", "9b", 0.1647, 0.6969, 0.9301], ["O", "9b", 0.1968, 0.7565, 0.6176], ["O", "9b", 0.1976, 0.7532, 0.319]], "relaxed_in": "r²SCAN+U (U = 2.4 eV on Ni)", "starting_structure": "a calculated one from the Alexandria database"}, "values": {"sites": {"Ni": {"Vzz_1e21_V_per_m2": 14.1, "asymmetry": 0.0, "isotope": "61Ni", "quadrupole_coupling_size_MHz": 55.1, "highest_NQR_line_MHz": 27.6}, "Sb1": {"Vzz_1e21_V_per_m2": -1.35, "asymmetry": 0.0, "Vzz_axis": "along c", "isotope": "121Sb", "quadrupole_coupling_size_MHz": 17.8, "highest_NQR_line_MHz": 5.33}, "Sb2": {"Vzz_1e21_V_per_m2": -0.72, "asymmetry": 0.0, "Vzz_axis": "along c", "isotope": "121Sb", "quadrupole_coupling_size_MHz": 9.41, "highest_NQR_line_MHz": 2.82}, "Sb3": {"Vzz_1e21_V_per_m2": 0.4, "asymmetry": 0.0, "Vzz_axis": "along c", "isotope": "121Sb", "quadrupole_coupling_size_MHz": 5.27, "highest_NQR_line_MHz": 1.58}, "P1": {"Vzz_1e21_V_per_m2": -3.67, "asymmetry": 0.53}, "P2": {"Vzz_1e21_V_per_m2": -3.65, "asymmetry": 0.2}, "O1": {"Vzz_1e21_V_per_m2": 14.1, "asymmetry": 0.22, "isotope": "17O", "quadrupole_coupling_size_MHz": 8.73, "highest_NQR_line_MHz": 2.59}, "O2": {"Vzz_1e21_V_per_m2": 13.3, "asymmetry": 0.48, "isotope": "17O", "quadrupole_coupling_size_MHz": 8.24, "highest_NQR_line_MHz": 2.37}, "O3": {"Vzz_1e21_V_per_m2": 13.9, "asymmetry": 0.32, "isotope": "17O", "quadrupole_coupling_size_MHz": 8.6, "highest_NQR_line_MHz": 2.53}, "O4": {"Vzz_1e21_V_per_m2": 9.69, "asymmetry": 0.22, "isotope": "17O", "quadrupole_coupling_size_MHz": 6.0, "highest_NQR_line_MHz": 1.78}, "O5": {"Vzz_1e21_V_per_m2": 14.0, "asymmetry": 0.18, "isotope": "17O", "quadrupole_coupling_size_MHz": 8.65, "highest_NQR_line_MHz": 2.58}, "O6": {"Vzz_1e21_V_per_m2": 13.3, "asymmetry": 0.44, "isotope": "17O", "quadrupole_coupling_size_MHz": 8.22, "highest_NQR_line_MHz": 2.38}, "O7": {"Vzz_1e21_V_per_m2": 9.93, "asymmetry": 0.22, "isotope": "17O", "quadrupole_coupling_size_MHz": 6.15, "highest_NQR_line_MHz": 1.83}, "O8": {"Vzz_1e21_V_per_m2": 12.6, "asymmetry": 0.38, "isotope": "17O", "quadrupole_coupling_size_MHz": 7.77, "highest_NQR_line_MHz": 2.27}}}, "ground_state": {"method": "r²SCAN+U", "program": "our DFT code", "energy_above_hull_meV_per_atom": 13, "magnetic_order": "ferromagnetic", "kind_of_order_is_decided_in_this_method": false}, "notes_on_the_results": {"notes": ["By Löwdin's projections, Sb1's p orbital along the axis of Vzz holds 0.55 electrons, and the two across it 0.55 each on average; Sb2's p orbital along the axis of Vzz holds 0.55 electrons, and the two across it 0.55 each on average; Sb3's p orbital along the axis of Vzz holds 0.55 electrons, and the two across it 0.55 each on average. These counts move charge from anions to cations, so they compare only between sites with like neighbours, and to about 0.03 electron. In our tests an imbalance of under 0.2 electron followed the gradient poorly.", "The remaining notes are on the crystal's structure and ground state.", "The magnetic order is undecided, since the lowest states are too close to rank with confidence. The spins lie 8.3 Å or more apart and hardly couple, so they would be paramagnetic at all but the lowest temperatures.", "The electrons with a U may settle in several states, and this is the lowest that a search found in this cell."]}, "run_times": {"this_property": ["Our DFT code, r²SCAN+U single point with electric field gradients (34 atoms, 98 k-points, spin-polarised): 65 s on 16 vCPUs (AMD EPYC).", "Our DFT code, r²SCAN+U single point (34 atoms, 98 k-points, spin-polarised): 78 s on 16 vCPUs (AMD EPYC).", "Together these used 38 vCPU-minutes."]}}